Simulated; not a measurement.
{"formula": "YSeF", "space_group": "P2_1/m", "property": "Seebeck coefficient against doping and temperature", "of": {"carriers": "holes"}, "method": {"name": "Boltzmann equation at a constant relaxation time, on r²SCAN's bands with spin–orbit coupling", "program": "The DFT code and BoltzTraP2 26.3.1", "known_error": "In our only tests with gaps over 1 eV in r²SCAN, on three oxides and TiCoSb, whose gaps reach 2.2 eV, it fell short of all 14 measured coefficients, typically by a third. Our checks add no k-points between the lines that a note describes, so a value can occasionally be off by several times what they show, above all where many bands cross near an edge, as in a supercell."}, "notes": ["Each mass is that of one parabolic band with as many holes and the same conductivity or Seebeck coefficient.", "The values without an axis are for grains of all orientations side by side. In so low a symmetry the axes are the conductivity's principal ones, which are found anew at each doping and temperature.", "While one sign of carrier conducts, the coefficient depends on how the relaxation time changes with energy, and not on its length. The second set of values has scattering in proportion to the density of states, which in doped crystals missed measurements by more, nearly always falling short, and sometimes had the wrong sign.", "The highest power factor is sought among the dopings of 10¹⁷ to 10²¹ per cm³ that give the coefficient the carriers' own sign, and leave the Fermi level within 0.5 eV of the gap.", "Doping only moves the Fermi level in the static crystal's bands, which is crude at 10²¹ per cm³. Phonon drag and polarons are left out, and whether the crystal can be so doped or so heated isn't calculated.", "The remaining notes are on the crystal's structure and ground state.", "The gap in r²SCAN is typically 20 to 30% too narrow, by our tests."], "values": {"net_doping_per_cm3": [1e+18, 1e+19, 1e+20, 1e+21], "seebeck_coefficient_microvolt_per_K": {"300 K": [461, 267, 102, 28], "600 K": [554, 357, 172, 57], "900 K": [614, 416, 226, 88]}, "seebeck_coefficient_with_scattering_by_density_of_states_microvolt_per_K": {"300 K": [404, 211, 51, -16], "600 K": [491, 294, 110, -4], "900 K": [546, 348, 157, 13]}, "seebeck_coefficient_by_axis_microvolt_per_K": {"best conducting": {"300 K": [465, 272, 110, 23], "600 K": [562, 365, 180, 53], "900 K": [620, 422, 231, 87]}, "second": {"300 K": [456, 262, 93, 48], "600 K": [539, 342, 153, 65], "900 K": [597, 400, 210, 93]}, "third": {"300 K": [449, 254, 74, 42], "600 K": [525, 327, 139, 71], "900 K": [590, 392, 205, 95]}}, "conductivity_over_relaxation_time_1e18_per_ohm_m_s": {"300 K": [0.04, 0.4, 3.4, 14], "600 K": [0.031, 0.3, 2.7, 14], "900 K": [0.024, 0.23, 2.2, 13]}, "conductivity_over_relaxation_time_by_axis_1e18_per_ohm_m_s": {"best conducting": {"300 K": [0.084, 0.82, 7.2, 33], "600 K": [0.067, 0.66, 6.0, 32], "900 K": [0.053, 0.53, 4.9, 30]}, "second": {"300 K": [0.019, 0.19, 1.6, 5.0], "600 K": [0.014, 0.13, 1.1, 4.6], "900 K": [0.0097, 0.096, 0.85, 4.4]}, "third": {"300 K": [0.019, 0.18, 1.4, 4.5], "600 K": [0.012, 0.12, 0.92, 4.0], "900 K": [0.008, 0.079, 0.68, 3.7]}}, "fermi_level_below_the_valence_band_top_eV": {"300 K": [-0.07, -0.01, 0.08, 0.31], "600 K": [-0.21, -0.09, 0.05, 0.29], "900 K": [-0.38, -0.2, -0.01, 0.26]}, "conductivity_mass_in_electron_masses": {"300 K": [0.7, 0.71, 0.83, 2.0], "600 K": [0.91, 0.92, 1.0, 2.1], "900 K": [1.2, 1.2, 1.3, 2.2]}, "seebeck_mass_in_electron_masses": {"300 K": [0.78, 0.78, 0.8, 0.92], "600 K": [0.8, 0.8, 0.8, 0.96], "900 K": [0.85, 0.85, 0.86, 1.0]}, "highest_power_factor_over_relaxation_time_1e10_W_per_m_K2_s": {"300 K": 3.9, "600 K": 8.0, "900 K": 12}, "doping_at_that_power_factor_per_cm3": {"300 K": 5e+19, "600 K": 1e+20, "900 K": 2e+20}, "seebeck_coefficient_at_that_power_factor_microvolt_per_K": {"300 K": 148, "600 K": 166, "900 K": 166}, "gap_of_these_bands_eV": 2.51}, "structure": {"cell": {"a": 9.982, "b": 4.086, "c": 13.033, "beta": 104.73}, "sites": [["Y", "2e", 0.0389, 0.25, 0.3799], ["Y", "2e", 0.377, 0.25, 0.8864], ["Y", "2e", 0.5443, 0.25, 0.3726], ["Y", "2e", 0.8831, 0.25, 0.8609], ["Se", "2e", 0.1602, 0.25, 0.9885], ["Se", "2e", 0.3289, 0.25, 0.4819], ["Se", "2e", 0.5868, 0.25, 0.7708], ["Se", "2e", 0.7579, 0.25, 0.2642], ["F", "2e", 0.0859, 0.25, 0.2062], ["F", "2e", 0.5503, 0.25, 0.0444], ["F", "2e", 0.9128, 0.25, 0.6935], ["F", "2e", 1.0189, 0.25, 0.5501]], "relaxed_in": "r²SCAN", "starting_structure": "a calculated one from the Materials Project"}, "ground_state": {"method": "r²SCAN", "program": "dft", "energy_above_hull_meV_per_atom": 12, "magnetic_order": "none"}, "notes_on_the_results": {"notes": ["The bands have a gap of 2.51 eV, against a gap of 2.57 eV without spin–orbit coupling.", "The sums count the calculated bands' states within 1.2 eV of the band edges, with BoltzTraP2's limit on the Fermi function's argument (fd._FD_XMAX) set to 60. For the second set, our script finds the mean squared velocity at each energy in bins of 0.005 meV, on up to eight randomly shifted k-meshes.", "BoltzTraP2 interpolated the bands from 1,582 k-points that symmetry leaves distinct, and misses further points near the edges by about 1 meV. The crystal's lattice planes lie up to 12.6 Å apart, so each k-point near a band edge was put on a line of 16 across the zone, at right angles to those planes. As a check, the sums were repeated with lines of half as many, and with a Fourier series that is smoother from one line to the next, each time with other random shifts. That changes the given tables of Seebeck coefficients and conductivities by 2% or less, with a coefficient's size taken as at least 86 μV/K and at most 500."]}, "run_times": {"this_property": ["r²SCAN+SOC single point with band energies, 4 runs (24 atoms, 18 k-points): from 44 s (bands at 25 k-points) to 2.1 min (bands at 102 k-points) on 16 vCPUs (AMD EPYC), summing to 6.2 min.", "r²SCAN+SOC single point with band energies, 9 runs (24 atoms, 18 k-points): from 1.7 min (bands at 144 k-points) to 13 min (bands at 145 k-points) on 16 vCPUs (Intel Xeon), summing to 47 min.", "BoltzTraP2, band interpolation and Boltzmann transport, 3 runs (24 atoms, 17 bands): from 9 s (798 irreducible k-points) to 24 s (1,582 irreducible k-points) on 4 vCPUs (AMD EPYC), summing to 51 s.", "Together these used 14 vCPU-hours."]}}